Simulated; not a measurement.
{"formula": "PtAu8", "space_group": "I4/mmm", "property": "Bader charges", "method": {"name": "r²SCAN, with Bader's analysis of the density", "program": "our DFT code", "known_error": "In our tests on over 100 crystals, our DFT code's and VASP's mean charges of an element differed by 0.01 e in the median, and by about 0.3 e at most, in perchlorates, where our DFT code's match a calculation with all the electrons."}, "notes": ["A Bader charge is not an oxidation state: in a salt it's usually smaller, and in an alloy it also counts how the atoms share the space.", "Our own script averages the atoms' charges, and gives any maximum of the density on a bond between two like atoms of a non-metal or metalloid to those atoms.", "Electrons between the atoms, as in an electride, count as an atom's unless the density has a maximum there.", "The values leave out spin–orbit coupling."], "values": {"mean_charges_e": {"Pt": -0.11, "Au": 0.01}, "mean_basin_volumes_Å3": {"Pt": 17.4, "Au": 17.2}}, "structure": {"cell": {"a": 8.628, "c": 4.166}, "sites": [["Pt", "2a", 0, 0, 0], ["Au", "8h", 0.3348, 0.3348, 0], ["Au", "8i", 0.3319, 0, 0]], "relaxed_in": "r²SCAN", "starting_structure": "a calculated one from the Alexandria database"}, "ground_state": {"method": "r²SCAN", "program": "our DFT code", "energy_above_hull_meV_per_atom": 5, "magnetic_order": "none"}, "run_times": {"this_property": ["Our DFT code, r²SCAN single point with Bader charges (9 atoms, 648 k-points): 42 s on 4 vCPUs (Intel Xeon)."]}}